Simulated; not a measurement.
{"molecule": "PO(OMe)", "what": "The cross section and rate for the ionisation of methoxooxophosphorus by electrons, with its polarisability, in the gas", "formula": "CH3O2P", "ligands": {"OMe": "methoxo"}, "about": "Each species is calculated as one molecule in vacuum, in its lowest form found. Molecules are chosen to fill series, and some have never been made.", "series": ["The ions of MO(OMe), in the gas", "The ions of P(O)X, in the gas", "The ions of PO(OMe)ₙ, in the gas"], "method": {"structure": "The lowest form found of the neutral, a singlet, from starts that the learned potential OrbMol-v2 proposed. It was relaxed in ωB97X-D3(BJ), in PySCF.", "cross_section": "The binary-encounter-Bethe (BEB) model of Kim and Rudd (Phys. Rev. A 50, 3954), a formula with no fitted constant, on the binding and kinetic energies of Hartree–Fock orbitals from PySCF 2.15.1. Those are in def2-TZVP. The level with the largest share (91%) of the orbital that ωB97X-D3(BJ)'s ion lacks is moved to ωB97M-V's vertical ionisation energy, as is any that lies above that, and the others keep Hartree–Fock's energies, which are often too deep. The rates depend strongly on those levels, so they're rougher than the peak. It's the total over all the ions that a collision gives, but leaves out excitation followed by autoionisation. Orbitals of like energies are listed together. Atoms beyond Ne have that basis uncontracted, and SBKJC core potentials, after Huo and Kim (Chem. Phys. Lett. 319, 576). Ionisation from those cores is left out.", "on_G₀W₀'s_levels": "The same sum, on ωB97X-D3(BJ)'s orbitals in that basis, with their binding energies from PySCF's G₀W₀ (density-fitted, by analytic continuation), and with no level moved. Each estimates a band of the photoelectron spectrum, without spin–orbit coupling, though beyond about 20 eV a real band often breaks up into satellites. Levels that DFT puts deeper than 40 eV only keep DFT's energies, and are marked so. A level's make-up is Löwdin's, in the free atoms' orbitals.", "dipole_and_polarisability": "ωB97M-V without its VV10 term, in PySCF, with all electrons in x2c-TZVPPall and diffuse functions. The polarisability is the electronic part alone, from the dipole in small static fields."}, "checks_against_measurements": ["On 13 measured peak cross sections of main-group molecules (etchants, CO2 and halides of Si, Ga, Ge and Sn), BEB on Hartree–Fock's levels is off by a mean of 1.54 Å² (20.6%), and it misses the limits that were set beforehand (20% in values, 50% in their differences, and 85% of those with the right sign). Its mean signed error is -9.8%, and its largest is 3.71 Å². Its differences between related molecules are 38% off, and 10 of the 11 that are clearly not zero have the right sign. On those 13, BEB on G₀W₀'s levels is off by 22.7%, and misses the limits too. On 7 more (alcohols, oxides of nitrogen and C2H2), which are too few to judge, the two are off by 12.5% and 20.6%, or 16.1% and 19.5% with a rough value for SiMe4.", "The rates, and the cross sections away from the peak, aren't checked.", "On 240 measured photoelectron bands up to 20 eV, of 50 small closed-shell molecules with no metal (matched in order), G₀W₀ is off by a mean of 0.24 eV (1.6%) and at most 1.0 eV, which passes the limit of 3% that was set beforehand. On 58 measured first bands of closed shells, many with heavy atoms, G₀W₀ is off by a mean of 0.15 eV (1.3%) and at most 0.5 eV, which passes the limit of 3% that was set beforehand. Radicals' aren't checked.", "On 16 measured polarisabilities (of hydrides, halides, three metallocenes and OsO4), ωB97M-V is off by a mean of 0.31 Å³ (3.6%), which passes the limit of 6% that was set beforehand, as do its trends. It had no case like this one, so this counts as unchecked."], "vertical_ionisation_energy_eV": {"ωB97M-V": 10.82, "PBE0-D3(BJ)": 10.68, "r²SCAN-D4": 10.55, "B2GP-PLYP-D3(BJ)": 10.94, "CCSD(T)": 10.89}, "Hartree–Fock_orbitals_[binding_eV,kinetic_eV,electrons]": [[11.6, 39.7, 2, "moved to the ionisation energy"], [13.0, 54.3, 2], [13.9, 57.2, 2], [14.6, 40.7, 4], [17.5, 54.5, 2], [18.1, 37.8, 4], [20.9, 44.5, 2], [26.5, 40.5, 2], [36.0, 71.4, 2], [38.6, 66.3, 2], [307.4, 436.0, 2], [559.9, 794.5, 4]], "BEB_cross_section_Å²": {"12 eV": 0.113, "15 eV": 0.587, "20 eV": 2.06, "30 eV": 4.69, "50 eV": 7.17, "70 eV": 7.93, "100 eV": 8.0, "200 eV": 6.66, "500 eV": 4.05, "1000 eV": 2.49}, "its_peak": {"eV": 86, "Å²": 8.05}, "BEB_rate_coefficient_for_Maxwellian_electrons_m³_per_s": {"kT = 2 eV": {"value": 9.1e-17, "with_the_methods'_highest_and_lowest_ionisation_energies": [8.6e-17, 1e-16]}, "kT = 3 eV": {"value": 9.3e-16, "with_the_methods'_highest_and_lowest_ionisation_energies": [9e-16, 9.9e-16]}, "kT = 5 eV": {"value": 7.4e-15, "with_the_methods'_highest_and_lowest_ionisation_energies": [7.3e-15, 7.7e-15]}, "kT = 10 eV": {"value": 4.6e-14, "with_the_methods'_highest_and_lowest_ionisation_energies": [4.5e-14, 4.6e-14]}}, "on_G₀W₀'s_levels": {"G₀W₀_levels_[binding_eV,kinetic_eV,electrons,make-up]": [[11.0, 47.5, 2, "53% O 2p, 22% P 3s"], [12.0, 57.6, 2, "82% O 2p"], [12.5, 58.3, 2, "77% O 2p"], [13.6, 41.1, 4, "44% O 2p"], [15.8, 54.1, 2, "61% O 2p"], [16.7, 35.6, 2, "39% C 2p, 35% O 2p"], [16.7, 36.5, 2, "36% O 2p, 34% C 2p"], [19.1, 44.2, 2, "35% O 2p"], [23.8, 42.0, 2, "36% C 2s, 25% H 1s"], [30.6, 71.6, 2, "71% O 2s"], [32.9, 65.8, 2, "65% O 2s"], [281.4, 435.6, 2, "99% C 1s", "DFT's"], [523.4, 793.8, 4, "100% O 1s", "DFT's"]], "BEB_cross_section_Å²": {"12 eV": 0.0867, "15 eV": 0.801, "20 eV": 2.59, "30 eV": 5.49, "50 eV": 8.16, "70 eV": 8.92, "100 eV": 8.93, "200 eV": 7.37, "500 eV": 4.46, "1000 eV": 2.73}, "its_peak": {"eV": 84, "Å²": 9.02}, "BEB_rate_coefficient_for_Maxwellian_electrons_m³_per_s": {"kT = 2 eV": 1.1e-16, "kT = 3 eV": 1.2e-15, "kT = 5 eV": 9e-15, "kT = 10 eV": 5.4e-14}, "agreement": "Its first level, at 10.95 eV, is 1% above ωB97M-V's vertical ionisation energy. Its peak is 12% above that on Hartree–Fock's levels, and its rate at kT = 3 eV is 24% above theirs."}, "in_ωB97M-V": {"dipole_moment_D": 2.34, "mean_polarisability_Å³": 6.36}, "atoms_in_ωB97X-D3(BJ)_Å": "P 0.000 0.000 0.000; O 0.594 0.922 -0.975; C 2.363 -1.274 -0.090; O 1.023 -1.152 0.422; H 2.459 -2.263 -0.538; H 2.558 -0.498 -0.830; H 3.052 -1.180 0.749", "run_times": ["ωB97X-D3(BJ) relaxations of a neutral species, with its vibrations, and its single points in four functionals and with spin–orbit coupling, and its ions at that structure, its Hartree–Fock orbitals and its dipole in small fields, in PySCF (7 atoms): 197 s on 4 vCPUs (AMD EPYC).", "ωB97X-D3(BJ) single points of a neutral and its cation, with the neutral's Hartree–Fock orbitals and G0W0 levels, in PySCF (7 atoms): 36 s on 4 vCPUs (AMD EPYC)."]}